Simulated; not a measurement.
{"formula": "K3LiU3S8", "space_group": "R-3m", "property": "relaxed structure and formation energy", "method": {"name": "r²SCAN+rVV10", "program": "dft", "known_error": "On compounds of Pa to Cm in our tests, with or without rVV10, it missed over 50 measured formation enthalpies by 0.07 to 0.08 eV per atom and 147 volumes by 2.2% on average. Its competing phases and elements may have used any of our builds. Put on one zero, their energies agreed within 0.13 meV per atom in nine of ten, but about one magnetic run in fifty ended in another state."}, "notes": ["A learned potential took the relaxation's first steps, and DFT finished it. No distortion of lower symmetry was looked for, except any that an order of spins or orbitals brings, so the crystal may be unstable against one.", "The values with spin–orbit coupling rest on a further run, with no atom moved and the spins started along c. All the others leave it out. With Pa to Cm we haven't tested the coupling's effect on the formation energy against measurement, and it can differ much between functionals and between programs.", "The hull is built from a list of measured and predicted phases of these elements, in the same method. Most of those were relaxed by a learned potential and then loosely by DFT, which in a few left the potential's cell as it was.", "In our tests the cohesive energies of Th to Cm missed by up to 1 eV per atom.", "A label such as S1 counts that element's sites, in the structure's order.", "The formation energy is relative to bcc K, bcc Li, α-U and orthorhombic S₈.", "Our list of phases has no other structure of this formula, so none was compared.", "A partly filled 5f shell has several states in r²SCAN, and a calculation can end in one that is up to 0.1 eV per atom above the lowest, with another gap and another ranking of the magnetic orders.", "The moments on uranium are the spins alone, without the orbital moment, which opposes the spin and is usually as large or larger. The real moments on uranium, and their order, may be quite different, or they may vanish.", "Uranium has no stable isotope, so this crystal is radioactive.", "r²SCAN+rVV10 can choose the wrong magnetic order, or give one to a crystal that really has none."], "caution": "Some of these results are doubtful; see the notes after them.", "structure": {"cell": {"a": 8.027, "c": 21.756}, "sites": [["K", "9d", 0.5, 0, 0.5], ["Li", "3a", 0, 0, 0], ["U", "9e", 0.5, 0, 0], ["S", "6c", 0, 0, 0.2642], ["S", "18h", 0.1609, 0.8391, 0.6013]], "relaxed_in": "r²SCAN+rVV10", "before_relaxation": {"source": "a calculated one from the Alexandria database", "space_group": "R-3m", "cell": {"a": 7.99, "c": 22.265}, "sites": [["K", "9d", 0.5, 0, 0.5], ["Li", "3a", 0, 0, 0], ["U", "9e", 0.5, 0, 0], ["S", "6c", 0, 0, 0.2654], ["S", "18h", 0.1611, 0.8389, 0.6027]]}}, "values": {"formation_energy_eV_per_atom": -1.71, "energy_above_hull_meV_per_atom": 33, "cohesive_energy_eV_per_atom": 4.84, "band_gap_eV": 0.51, "gap_is_direct": false, "least_direct_gap_eV": 0.61, "density_g_per_cm3": 4.49, "volume_Å3_per_atom": 26.98, "magnetic_order": "ferromagnetic", "kind_of_order_is_decided_in_this_method": false, "net_moment_μB_per_formula_unit": 6.0, "formation_energy_with_spin_orbit_eV_per_atom": -1.714, "band_gap_with_spin_orbit_eV": 0.42, "dimensions_of_bonding": 3, "is_polar": false, "nearest_neighbours_Å": {"U–S": 2.69, "Li–S": 2.79, "K–S": 3.14}, "neighbours": {"K": "6 S (2 at 3.14 and 4 at 3.23 Å) [KS₆ octahedron, angles 78 to 102°]", "Li": "6 S at 2.79 Å [LiS₆ octahedron, angles 84 to 96°]", "U": "6 S (4 at 2.69 and 2 at 2.76 Å) [US₆ octahedron, angles 85 to 95°]", "S1": "3 U at 2.76 Å and 3 K at 3.14 Å", "S2": "2 U at 2.69 Å, 1 Li at 2.79 Å and 2 K at 3.23 Å"}, "lowest_mixture_of_other_formulas": [{"formula": "KLiU2S5", "space_group": "I4/mcm", "share_of_atoms": 0.6, "formation_energy_eV_per_atom": -1.741, "structure_is_from": "Alexandria"}, {"formula": "K2US3", "space_group": "C2/m", "share_of_atoms": 0.4, "formation_energy_eV_per_atom": -1.746, "structure_is_by_analogy": true}], "energy_above_that_mixture_meV_per_atom": 33}, "notes_on_the_results": {"notes": ["Through its 6 S, Li shares edges with 6 U. Through its 6 S, U shares edges with 2 Li and 4 U. That count leaves out K.", "The magnetic order is undecided, since the lowest states are too close to rank with confidence.", "The band gap is indirect, from Γ to a point near k = (0.32, 0.32, 0). Both edges of the gap belong to the majority spin. The least direct gap within one spin lies at a point near k = (0.2, 0.4, 1). r²SCAN puts the filled 5f levels of uranium too high and the empty ones too low, so the real gap may be much wider than r²SCAN's. Here k is in the reciprocal axes of the conventional cell.", "Spin–orbit coupling changes the gap by at most a third, and on average narrows the direct gaps by under a third of the least one, so the bands are taken not to be inverted by it."]}, "run_times": {"relaxation_and_ground_state": ["The learned potential PET-OMat, first guess at the structure, which DFT may not use (15 atoms): 7 s on 4 vCPUs (Intel Xeon).", "r²SCAN+rVV10 single point, 2 runs (15 atoms): 12 s (4×4×4 k-mesh, light settings) and 14 s (25 k-points, spin-polarised) on 4 vCPUs (Intel Xeon).", "r²SCAN+rVV10 single point, 8 runs (spin-polarised): from 10 s (15 atoms, 4×4×4 k-mesh, light settings) to 59 s (60 atoms, 16 k-points, light settings) on 16 vCPUs, summing to 3.4 min.", "r²SCAN+rVV10 relaxation, 4 runs (spin-polarised): from 49 s (15 atoms, 100 k-points, 2 steps) to 3.9 min (15 atoms, 4×4×4 k-mesh, 7 steps) on 16 vCPUs, summing to 8.6 min.", "r²SCAN+rVV10 single point with band energies, 4 runs (15 atoms, spin-polarised): from 13 s (3×3×3 k-mesh, bands at 17 k-points) to 35 s (100 k-points, bands at 63 k-points) on 16 vCPUs (Intel Xeon), summing to 80 s.", "r²SCAN+rVV10+SOC single point with band energies, 2 runs (15 atoms, 3×3×3 k-mesh): 27 s (with a search for the band edges over many further k-points) and 40 s (bands at 17 k-points) on 16 vCPUs (Intel Xeon).", "Together these used 3.9 vCPU-hours."]}}